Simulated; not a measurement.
{"formula": "K2MnI2Br4", "space_group": "C2/m", "property": "magnetic ground state among collinear orders", "method": {"name": "r²SCAN+U+rVV10 (U = 1.7 eV on Mn)", "program": "dft", "known_error": "On oxides and halides with a U in our tests, it told rightly whether a magnet has a net moment or is an antiferromagnet in 158 of 184, missed measured ordered moments by 0.3 μB on average, and gave an order to 10 of 11 that really have none. Its competing phases and elements may have used any of our builds. Put on one zero, their energies agreed within 0.13 meV per atom in nine of ten, but about one magnetic run in fifty ended in another state."}, "notes": ["The moments are spins alone, and a site's is that within a sphere whose radius is about 0.4 of its atom's shortest bond.", "The values with spin–orbit coupling rest on a further run, with no atom moved and the spins started along c. All the others leave it out.", "The polarisation is averaged over about 0.1 eV."], "caution": "Some of these results are doubtful; see the notes after them.", "values": {"magnetic_order": "ferromagnetic", "kind_of_order_is_decided_in_this_method": false, "net_moment_μB_per_formula_unit": 3.0, "magnetisation_T": 0.12, "site_moments_μB": {"Mn": 3.79, "I": -0.17, "Br": -0.1}, "spin_polarisation_at_fermi_level_percent": 100, "whole_band_gap_of_the_insulating_spin_eV": 2.91, "with_spin_orbit": {"sizes_of_spin_moments_μB": {"Mn": 3.81, "I": 0.16}, "net_spin_moment_μB_per_formula_unit": 3.09}, "without_it_on_the_same_k_points": {"sizes_of_spin_moments_μB": {"Mn": 3.79, "I": 0.17}, "net_spin_moment_μB_per_formula_unit": 3.0}, "list_of_orders_from_another_structure_or_filling": [{"order": "parallel spins", "energy_meV_per_magnetic_atom": 0}, {"order": "spins opposed in 1/4 of the Mn–Mn pairs at 7.39 Å", "energy_meV_per_magnetic_atom": 4.3}, {"order": "spins opposed in half of the Mn–Mn pairs at 7.39 Å", "energy_meV_per_magnetic_atom": 23}, {"order": "spins opposed in all of the Mn–Mn pairs at 7.39 Å", "energy_meV_per_magnetic_atom": 38}]}, "structure": {"cell": {"a": 12.163, "b": 7.409, "c": 7.968, "beta": 126.11}, "sites": [["K", "4i", 0.2558, 0, 0.76], ["Mn", "2a", 0, 0, 0], ["I", "4i", 0.2724, 0, 0.3315], ["Br", "8j", 0.041, 0.2371, 0.8206]], "relaxed_in": "r²SCAN+U+rVV10 (U = 1.7 eV on Mn)", "starting_structure": "a calculated one from the Alexandria database"}, "ground_state": {"method": "r²SCAN+U+rVV10", "program": "dft", "energy_above_hull_meV_per_atom": 143}, "notes_on_the_results": {"notes": ["By their coarse meshes of k-points, the list's energies can be several meV off.", "The runs in the list of orders had another structure, spin state or filling of the orbitals than the ground state, so their energies don't measure the coupling of its spins.", "The crystal's relaxation began in space group I4/mmm with 9 atoms in the primitive cell, and didn't keep that symmetry.", "This is the lowest state found from ten collinear starts. The list's distances and energies, per Mn, are from rougher runs with fewer k-points, on the structure to which parallel spins first relaxed. With the two compared states relaxed and with the full k-points, the best other state lies 4.7 meV per Mn higher. The best other state turns over less often than the simplest orders do, as with two layers up and two down, or unevenly, as with one spin in four. Against parallel spins, the lowest of the simplest lies at +23 meV per Mn in the rougher runs.", "Parallel spins gain 79 meV per Mn on leaving the crystal's symmetry, under which the electrons share a degenerate level's orbitals equally. That comes from filling some of those orbitals rather than others, together with the distortion, and mostly from the filling if the atoms hardly move.", "The electrons with a U may settle in several states, and this is the lowest that a search found in this cell.", "It is a half-metal, with its gap in the minority spin.", "The crystal comes out as a metal with its U, which suits insulators: a U favours moments, and an order of charges or orbitals that would open a gap can be missed.", "Spin–orbit coupling takes the ground state's density of states at the Fermi level from 0.08 to 0.11 per eV per atom."]}}